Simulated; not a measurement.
{"subject": "Diffusion of one Mo adatom on Al(100)", "series": ["Adatoms on Al(100), in which the adatom changes", "Mo adatoms on metals' fcc (100) faces, in which the substrate's metal changes"], "substrate": "The cell has Al₈₀ and one adatom, in 11.28 × 11.28 Å at 90°, and is 23.5 Å high. It was cut from the fcc crystal (a = 3.990 Å in r²SCAN+rVV10), with close-packed rows along x, and its lowest 32 atoms are held. The clean slab was relaxed in each semilocal method, also from one random shake, which found nothing lower by over 0.02 eV. No other reconstruction was tried, whatever the real face does.", "method": {"r²SCAN+rVV10": "Plane-wave PAW in the DFT code, with a cutoff of 450 eV (the middle of a smooth one), 3 × 3 k-points centred on Γ, Gaussian smearing of 0.15 eV extrapolated to zero, and a dipole correction. Spin is collinear, with a free moment. Each site and saddle is converged to 0.03 eV/Å on DFT's own forces, and each saddle's DFT curvature along its path is negative or nearly zero, unless a doubt says otherwise. Forces had an SCF tolerance of 1e-6 eV an atom, which is looser than the default. Each energy had the default, and the program's search for lower electronic states.", "PBEsol": "Converged in the same way at its own lattice constant (+0.6%), with a cutoff of 420 eV. Its points began at r²SCAN+rVV10's, and it had no search of its own for other sites or paths.", "RPBE": "Converged in the same way at its own lattice constant (+1.9%), with a cutoff of 420 eV. Its points began at r²SCAN+rVV10's, and it had no search of its own for other sites or paths.", "search": "The learned potential PET-MAD-S v1.6.0, corrected to this case's 25 r²SCAN+rVV10 points, proposed the structures. From 4 unlike places it found 2 sites and traced 1 path between sites, and 2 exchanges with one surface atom, of which DFT followed the lowest if it came within about 0.6 eV of the hops. Every energy here is DFT's, but which sites a saddle joins, and the stability of each point in other directions, rest on that corrected potential.", "left_out": "The energies have no zero-point or thermal part, and no spin–orbit coupling. The cell is neutral, and the surface has no defects but those named."}, "known_errors": ["Against 87 measured barriers on flat faces, mostly of metals, r²SCAN+rVV10's median error is 26% (0.08 eV), more often too high than too low, which misses our mark of 20%. Between cases that share an adatom or a substrate and differ by over 0.1 eV, it has the right order in 169 of 186 pairs, with a mean error of 47% of the mean difference. The measurements have errors too, and those of different laboratories sometimes differ severalfold. On the 67 that all three have, the median errors are 25% in r²SCAN+rVV10, 26% in PBEsol and 19% in RPBE.", "Against 26 measured adsorption energies of metal atoms, nearly all on metals, r²SCAN+rVV10's median error is 26% (0.53 eV; always guessing the measured median gives 15%), and it binds too strongly in 21. That misses our mark of 10%.", "A harder search from other starts, begun on another potential, was made for 24 random cases of this sort. It changed none of 31 barriers by over 0.03 eV, and 2 more had a value in only one of the searches. Rearranged structures are only met by chance, and it met one over 0.1 eV below the usual search's lowest in 1 of those cases. In one its lowest site was 1.6 eV (20%) higher.", "In 15 random cases on flat metals, two more layers with a finer k-mesh and more vacuum changed barriers by a mean of 0.01 eV (2% of their mean size) and at most 0.03 eV, and adsorption energies by a mean of 0.04 eV (1% or less of their mean size) and at most 0.14 eV. In 1 case the larger cell gave no barrier. In one more the two cells' lowest sites were unlike structures, 2.8 eV apart.", "In 11 random cases on flat metals, a wider cell changed barriers by a mean of 0.01 eV (3% of their mean size) and at most 0.07 eV, and adsorption energies by a mean of 0.04 eV (1% of their mean size) and at most 0.11 eV. In one more the two cells' lowest sites were unlike structures, 1.1 eV apart."], "meanings": "An adsorption energy is from the clean slab and the free atom, and is negative where the atom binds. A barrier for hopping is the highest saddle on the lowest route that was found from the adatom's lowest site to a copy of it, less that site's energy. A structure counts as rearranged, and not as a site, if an atom of the slab has left its place, or if the adatom lies over 2 Å below where it would touch the slab from above (by covalent radii). In an exchange the adatom takes a surface atom's place, and that atom becomes the adatom. Its barrier also counts from the lowest site.", "doubts": ["Some of these results are doubtful; see the notes after them."], "energies_eV": {"barrier for exchange with a surface atom": {"r²SCAN+rVV10": 0.172, "PBEsol": 0.097, "RPBE": 0.11}, "adsorption energy": {"r²SCAN+rVV10": -3.436, "PBEsol": -4.683, "RPBE": -3.61}, "energy after an exchange, from the adatom's lowest site": {"r²SCAN+rVV10": -1.698}}, "not_found": ["r²SCAN+rVV10 has no barrier for hopping in the easiest direction, as it didn't converge on a saddle at the top of the path.", "The adsorption energy in the rearranged structure isn't given in r²SCAN+rVV10, as a structure that it uses has a whole endless row of the surface slid along, which only so small a cell allows."], "agreement_between_methods": ["The adsorption energy spans 1.247 eV among these 3 methods, or 32% of their mean size.", "They agree on the sign of each energy that more than one of them gives."], "rates_per_second": {"about": "At 25, 100, 250 and 400 °C, for crossing one copy of that saddle from the site that its barrier counts from, by transition-state theory with no tunnelling or recrossing. The prefactors haven't been checked against measurements, and an error of 0.1 eV in a barrier changes a rate 49-fold at 25 °C and 5.6-fold at 400 °C.", "exchange with a surface atom": {"prefactor": "6.2e12, 7.8e12, 1.1e13, 1.4e13 (assumed to be kT/h, so these rates may be tenfold off or more)", "note": "The barrier is under 3 kT from 250 °C in PBEsol and RPBE, and from 400 °C in r²SCAN+rVV10. The motion is then no longer by separate hops, and the rate is only a scale.", "r²SCAN+rVV10": "7.7e9, 3.7e10, 2.4e11, 7.2e11", "PBEsol": "1.4e11, 3.8e11, 1.3e12, 2.6e12", "RPBE": "8.6e10, 2.5e11, 9.5e11, 2.1e12", "fastest_over_slowest": "19, 10, 5.3, 3.6"}}, "routes_in_r²SCAN+rVV10": {"barrier for exchange with a surface atom": "On the corrected potential the Al atom that is pushed out ends 3.8 Å from where the adatom was."}, "sites_and_saddles_in_r²SCAN+rVV10": {"lowest site": {"place": "a fourfold hollow", "nearest_neighbours_A": "4 Al at 2.52, 1 Al at 2.88", "height_over_the_clean_slab's_outermost_atom_A": 1.17, "most_displaced_atom_of_the_slab": "Al, by 0.34 Å", "adatom's_Hirshfeld_moment_muB": 1.92, "cell's_moment_muB": 1.76, "change_in_the_work_function_eV": -0.26, "atoms_around_the_adatom_A": "Mo 0.00 0.00 0.00; Al -1.59 -1.59 -1.14; Al 1.59 1.59 -1.14; Al -1.59 1.59 -1.14; Al 1.59 -1.59 -1.14; Al 0.00 0.00 -2.88"}, "saddle of the exchange": {"energy_over_the_lowest_site_eV": 0.172, "nearest_neighbours_A": "2 Al at 2.48, 1 Al at 2.51, 1 Al at 2.56, 1 Al at 2.64", "height_over_the_clean_slab's_outermost_atom_A": 0.76, "most_displaced_atom_of_the_slab": "Al, by 0.81 Å", "adatom's_Hirshfeld_moment_muB": 1.74, "cell's_moment_muB": 1.71, "change_in_the_work_function_eV": -0.12, "adatom's_rough_share_of_the_motion_along_the_path": 0.37, "atoms_around_the_adatom_A": "Mo 0.00 0.00 0.00; Al -1.36 1.94 -0.74; Al 1.94 -1.36 -0.74; Al -1.73 -1.73 -0.57; Al 1.74 1.74 -0.70; Al 0.24 0.23 -2.61; Al -2.58 0.21 -2.68; Al 0.21 -2.58 -2.68"}, "end of the exchange": {"energy_over_the_lowest_site_eV": -1.698, "nearest_neighbours_A": "1 Al at 2.59, 1 Al at 2.65, 1 Al at 2.67, 2 Al at 2.69, 2 Al at 2.73, 2 Al at 2.86", "height_over_the_clean_slab's_outermost_atom_A": -0.2, "most_displaced_atom_of_the_slab": "Al, by 2.40 Å, with its neighbours 1 Mo at 2.59, 2 Al at 2.59, 1 Al at 2.67 Å", "place": "in the place of the atom that it pushed out", "adatom's_Hirshfeld_moment_muB": 0.0, "change_in_the_work_function_eV": -0.04, "atoms_around_the_adatom_A": "Mo 0.00 0.00 0.00; Al -1.37 -1.37 1.73; Al 1.34 1.34 -1.85; Al -1.44 -1.44 -1.73; Al 1.35 -1.44 -1.83; Al -1.44 1.35 -1.83; Al -0.13 2.72 0.20; Al 2.72 -0.13 0.20; Al 0.08 -2.85 0.17; Al -2.85 0.08 0.17; Al 2.70 2.70 0.20; Al -0.06 -0.06 -3.88; Al 2.84 -2.97 0.20; Al -2.97 2.84 0.20"}, "rearranged structure": {"energy_over_the_lowest_site_eV": -2.12, "nearest_neighbours_A": "2 Al at 2.66, 1 Al at 2.69, 1 Al at 2.70, 6 Al at 2.78", "height_over_the_clean_slab's_outermost_atom_A": -0.21, "most_displaced_atom_of_the_slab": "Al, by 2.41 Å, with its neighbours 1 Al at 2.57, 1 Al at 2.62, 1 Mo at 2.69, 1 Al at 2.72, 1 Al at 2.74 Å", "adatom's_Hirshfeld_moment_muB": 0.0, "change_in_the_work_function_eV": -0.19, "atoms_around_the_adatom_A": "Mo 0.00 0.00 0.00; Al 1.15 -1.37 -1.98; Al 1.15 1.37 -1.98; Al -2.22 1.31 0.79; Al -2.22 -1.31 0.79; Al -1.56 -1.37 -1.85; Al -1.56 1.37 -1.84; Al 0.01 -2.77 0.19; Al 2.38 -1.36 0.47; Al 0.01 2.77 0.19; Al 2.38 1.36 0.47; Al -0.28 0.00 -3.94"}}, "clean_surface": {"work_function_eV": {"r²SCAN+rVV10": 4.42, "PBEsol": 4.35, "RPBE": 4.24}}, "free_atom": {"moment_muB": {"r²SCAN+rVV10": 6.0, "PBEsol": 6.0, "RPBE": 6.0}}, "notes_on_the_results": {"doubts": ["The search met a structure in which the atom has gone beneath the surface, or displaced or reacted with its atoms, and which is 2.12 eV lower in r²SCAN+rVV10. So any barriers are those of a metastable adatom, and the barrier to that structure, which wasn't calculated, may be lower.", "At the rearranged structure an atom far from the adatom has moved by 1.4 Å, so its energy probably depends on the cell's size.", "The methods give the adatom unlike spins at its lowest site, with 1.9 μB in r²SCAN+rVV10, 0.0 μB in PBEsol and 0.0 μB in RPBE."]}, "run_times": ["r²SCAN+rVV10 relaxation of a bulk metal in the DFT code (1 atoms): 7 s on 8 vCPUs (AMD EPYC).", "r²SCAN+rVV10 relaxation of a clean slab (80 atoms): 103 s on 16 vCPUs (AMD EPYC).", "search for sites and paths on the learned potential PET-MAD-S v1.6.0 (81 atoms): 320 s on 8 vCPUs (AMD EPYC).", "r²SCAN+rVV10 single points that steer the search in the DFT code, 3 runs (81 atoms): 76 to 126 s each on 16 vCPUs (AMD EPYC).", "search for sites and paths on the learned potential PET-MAD-S v1.6.0, corrected to the DFT points so far, 3 runs (81 atoms): 231 to 558 s each on 8 vCPUs (AMD EPYC).", "r²SCAN+rVV10 points that settle a minimum, and its search for lower states, in the DFT code, 3 runs (81 atoms): 228 to 487 s each on 16 vCPUs (AMD EPYC, Intel Xeon).", "r²SCAN+rVV10 points that settle a saddle, and its search for lower states, in the DFT code, 3 runs (81 atoms): 348 to 432 s each on 16 vCPUs (AMD EPYC).", "r²SCAN+rVV10 single point of a clean slab, with the search for lower states, in the DFT code (80 atoms): 111 s on 16 vCPUs (AMD EPYC).", "r²SCAN+rVV10 states of a free atom in the DFT code (1 atoms): 25 s on 8 vCPUs (AMD EPYC).", "PBEsol relaxation of a bulk metal in the DFT code (1 atoms): 5 s on 8 vCPUs (AMD EPYC).", "PBEsol relaxation of a clean slab, 2 runs (80 atoms): 9 to 56 s each on 16 vCPUs (AMD EPYC).", "PBEsol single point of a clean slab, with the search for lower states, in the DFT code (80 atoms): 77 s on 16 vCPUs (AMD EPYC).", "PBEsol states of a free atom in the DFT code (1 atoms): 10 s on 8 vCPUs (AMD EPYC).", "PBEsol points that settle a minimum, and its search for lower states, in the DFT code (81 atoms): 696 s on 16 vCPUs (Intel Xeon).", "PBEsol points that settle a saddle, and its search for lower states, in the DFT code (81 atoms): 166 s on 16 vCPUs (AMD EPYC).", "RPBE relaxation of a bulk metal in the DFT code (1 atoms): 6 s on 8 vCPUs (AMD EPYC).", "RPBE relaxation of a clean slab, 2 runs (80 atoms): 12 to 65 s each on 16 vCPUs (AMD EPYC).", "RPBE single point of a clean slab, with the search for lower states, in the DFT code (80 atoms): 87 s on 16 vCPUs (AMD EPYC).", "RPBE states of a free atom in the DFT code (1 atoms): 9 s on 8 vCPUs (AMD EPYC).", "RPBE points that settle a minimum, and its search for lower states, in the DFT code (81 atoms): 231 s on 16 vCPUs (AMD EPYC).", "RPBE points that settle a saddle, and its search for lower states, in the DFT code (81 atoms): 1,062 s on 16 vCPUs (Intel Xeon)."]}